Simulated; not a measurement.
{"formula": "YNiRhIn", "space_group": "F-43m", "property": "orbital make-up of the electronic states", "method": {"name": "r²SCAN, with Löwdin's projections of the states", "program": "our DFT code", "known_error": "In our tests on 61 crystals, our DFT code and VASP agreed within 0.05 eV on a centre and 1 point on a share nine times in ten, but another choice of orbitals often changes a share by 10 to 60% of itself, and typically moves a centre by 0.1 eV, or by 0.3 for an early metal's d and 0.7 for a metal's p."}, "notes": ["Our DFT code projects the states on free atoms' orbitals, made orthogonal by Löwdin's method, and our own script averages over energy, so counts and shares are approximate.", "A shell's centre is the mean energy of the middle 80% of its filled states, over all its element's atoms, and its marks are the means around their 10% and 90% points. Its count includes its share of the bonds, so a formally empty shell has one too.", "Energies are from the Fermi level, and states are counted down to −12 eV, or −17 for Y 4d, In 5s and In 5p. A shell may have gaps between its marks, so its centre is a mean and needn't be a level. Weight in a distant band can pull a mark far out, and the centre too.", "Densities of states are of both spins, and are converged to about 5%, except beside narrow peaks and in dips. Those at the Fermi level are averaged over about 0.1 eV, so beside a steep edge they take in its tail.", "The rest of the states lies in shells that aren't named, such as most elements' outer s, or in no orbital, as between the atoms. Most metals' empty p shells aren't projected on, so their neighbours' counts and shares take in part of that weight.", "The d shell of Y is wide enough to take in part of the neighbours' states, so its weight in the filled states and at the Fermi level can be too high.", "These states are calculated without spin–orbit coupling, which would split In 5p."], "caution": "The crystal's structure or ground state is in some doubt; see the notes after the results.", "values": {"filled_shells": {"Y 4d": {"electrons_per_atom": 2.2, "centre_eV": -2.69, "lower_mark_eV": -5.7, "upper_mark_eV": -0.6}, "Ni 3d": {"electrons_per_atom": 8.9, "centre_eV": -1.85, "lower_mark_eV": -2.8, "upper_mark_eV": -1.1}, "Rh 4d": {"electrons_per_atom": 8.4, "centre_eV": -2.39, "lower_mark_eV": -3.7, "upper_mark_eV": -1.3}, "In 5s": {"electrons_per_atom": 1.1, "centre_eV": -6.4, "lower_mark_eV": -7.6, "upper_mark_eV": -2.4}, "In 5p": {"electrons_per_atom": 2.3, "centre_eV": -2.95, "lower_mark_eV": -4.7, "upper_mark_eV": -0.5}}, "states_at_the_fermi_level_per_eV_per_atom": 0.82, "mean_states_per_eV_per_atom_in_ranges_from_the_fermi_level": {"−1.5 to 0 eV": 0.82, "−0.3 to 0 eV": 0.54, "0 to 0.3 eV": 0.74, "0 to 1.5 eV": 0.54}, "shares_at_the_fermi_level_percent": {"Ni 3d": 33, "Rh 4d": 24, "In 5p": 17, "Y 4d": 15, "In 5s": 1, "the rest": 9}, "states_at_the_fermi_level_per_eV_per_atom_of_its_element": {"Y 4d": 0.49, "Ni 3d": 1.09, "Rh 4d": 0.8, "In 5s": 0.038, "In 5p": 0.55}}, "structure": {"cell": {"a": 6.556}, "sites": [["Y", "4a", 0, 0, 0], ["Ni", "4c", 0.25, 0.25, 0.25], ["Rh", "4d", 0.75, 0.75, 0.75], ["In", "4b", 0.5, 0.5, 0.5]], "relaxed_in": "r²SCAN", "starting_structure": "a calculated one from the Open Quantum Materials Database"}, "ground_state": {"method": "r²SCAN", "program": "our DFT code", "energy_above_hull_meV_per_atom": 114, "magnetic_order": "ferromagnetic", "kind_of_order_is_decided_in_this_method": false}, "notes_on_the_results": {"notes": ["Within 1.5 eV of the Fermi level the density of states, per eV and atom and averaged over about 0.1 eV, is highest (2.59) at the lower end of that range. Within 1.5 eV of the Fermi level it is lowest (0.24) at the upper end of that range.", "The remaining notes are on the crystal's structure and ground state.", "The magnetic order is undecided, since the lowest states are too close to rank with confidence. DFT often gives a metal weak moments that the real one lacks, so this one's may not be real."]}, "run_times": {"this_property": ["Our DFT code, r²SCAN single point with density of states (4 atoms, 9×9×9 k-mesh, 17×17×17 k-mesh for the density of states, spin-polarised): 80 s on 4 vCPUs (Intel Xeon)."]}}